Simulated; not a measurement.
{"formula": "ZrPd2Au", "space_group": "I4/mmm", "property": "orbital make-up of the electronic states", "method": {"name": "r²SCAN, with Löwdin's projections of the states", "program": "our DFT code", "known_error": "In our tests on 61 crystals, our DFT code and VASP agreed within 0.05 eV on a centre and 1 point on a share nine times in ten, but another choice of orbitals often changes a share by 10 to 60% of itself, and typically moves a centre by 0.1 eV, or by 0.3 for an early metal's d and 0.7 for a metal's p."}, "notes": ["Our DFT code projects the states on free atoms' orbitals, made orthogonal by Löwdin's method, and our own script averages over energy, so counts and shares are approximate.", "A shell's centre is the mean energy of the middle 80% of its filled states, over all its element's atoms, and its marks are the means around their 10% and 90% points. Its count includes its share of the bonds, so a formally empty shell has one too.", "Energies are from the Fermi level, and states are counted down to −12 eV, or −17 for Zr 4d. A shell may have gaps between its marks, so its centre is a mean and needn't be a level. Weight in a distant band can pull a mark far out, and the centre too.", "Densities of states are of both spins, and are converged to about 5%, except beside narrow peaks and in dips. Those at the Fermi level are averaged over about 0.1 eV, so beside a steep edge they take in its tail.", "The rest of the states lies in shells that aren't named, such as most elements' outer s, or in no orbital, as between the atoms. Most metals' empty p shells aren't projected on, so their neighbours' counts and shares take in part of that weight.", "These states are calculated without spin–orbit coupling, which would split Au 5d."], "values": {"filled_shells": {"Zr 4d": {"electrons_per_atom": 2.9, "centre_eV": -3.05, "lower_mark_eV": -6.2, "upper_mark_eV": -0.5}, "Pd 4d": {"electrons_per_atom": 9.3, "centre_eV": -3.27, "lower_mark_eV": -5.4, "upper_mark_eV": -1.8}, "Au 5d": {"electrons_per_atom": 9.6, "centre_eV": -5.27, "lower_mark_eV": -6.2, "upper_mark_eV": -2.7}}, "states_at_the_fermi_level_per_eV_per_atom": 0.33, "mean_states_per_eV_per_atom_in_ranges_from_the_fermi_level": {"−1.5 to 0 eV": 0.42, "−0.3 to 0 eV": 0.32, "0 to 0.3 eV": 0.32, "0 to 1.5 eV": 0.55}, "shares_at_the_fermi_level_percent": {"Zr 4d": 48, "Pd 4d": 12, "Au 5d": 5, "the rest": 34}, "states_at_the_fermi_level_per_eV_per_atom_of_its_element": {"Zr 4d": 0.64, "Pd 4d": 0.082, "Au 5d": 0.067}}, "structure": {"cell": {"a": 4.061, "c": 8.109}, "sites": [["Zr", "2a", 0, 0, 0], ["Pd", "4d", 0, 0.5, 0.25], ["Au", "2b", 0, 0, 0.5]], "relaxed_in": "r²SCAN", "starting_structure": "a calculated one from the Alexandria database"}, "ground_state": {"method": "r²SCAN", "program": "our DFT code", "energy_above_hull_meV_per_atom": 2, "magnetic_order": "none"}, "notes_on_the_results": {"notes": ["Within 1.5 eV of the Fermi level the density of states, per eV and atom and averaged over about 0.1 eV, is highest (1.32) at the lower end of that range. Within 1.5 eV of the Fermi level it is lowest (0.28) at +0.40 eV."]}, "run_times": {"this_property": ["Our DFT code, r²SCAN single point with density of states (4 atoms, 10×10×10 k-mesh, 18×18×18 k-mesh for the density of states): 24 s on 4 vCPUs (AMD EPYC)."]}}